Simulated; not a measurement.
{"formula": "Cu3V2O8", "space_group": "P2_1/c", "property": "lattice thermal conductivity", "of": {"temperature_K": 300}, "method": {"name": "the phonons' Boltzmann equation with three-phonon, four-phonon and isotope scattering but none by spins, and wave-like tunnelling between branches, on forces from r²SCAN", "program": "The DFT code, phono3py 4.13 and FourPhonon 1.3, with our own scripts for the force constants", "known_error": "In our test of r²SCAN near 300 K on 44 crystals that are bonded in three dimensions, it lay typically 13% above single crystals' measured values and 50% above polycrystals', and one in ten was off by a factor of 2. None of those was a metal or a magnet, or held hydrogen."}, "notes": ["The conductivity is a mean over directions, for the perfect lattice as it is at 0 K, whether or not that survives to this temperature.", "The force constants were fitted to the forces in 70 randomly displaced supercells, with Born charges found by perturbation theory with PBEsol+U, on the crystal as relaxed in that, with a U of 7 eV on Cu and 2.4 eV on V.", "The forces are those of the antiferromagnetic state that was calculated, at 0 K. Heat that the spins carry is left out, and so is their scattering of phonons. That scattering would lower the lattice's part, above all where the spins are disordered. In our test at 300 K, MnF₂, MnO and MnTe, and NiO and Fe₂O₃ with a U, came out at 0.7 to 1.4 times their measured conductivities, but Cr₂O₃ at 3.4 times.", "The strongest bonds set the cubic forces' share, which says little of a loosely held atom.", "The carriers' medians are weighted by the heat that each mode carries, and that of the free path needn't be the product of the other two. These medians follow whichever modes still carry the heat, so more scattering can raise them.", "The carriers' speed along a direction is only its part that way, and the figures that name no direction are of the mean.", "Branches are counted from the lowest at each wavevector.", "The phonons' mesh has 245 wavevectors, and a listed mode's share of the heat is that of all its equivalent wavevectors together. The modes nearest Γ also stand for the longer waves that the mesh misses, so their shares, and those of the lowest frequencies, depend on the mesh.", "Tunnelling between branches is in the conductivity, and is left out of the shares of the heat and of the medians.", "The grains' walls are taken to scatter every phonon. The values by axis within one grain have the bulk crystal's tunnelling.", "An element's sites are numbered in the order in which the structure lists them.", "The heat capacity and the diffusivity too are the vibrations' alone.", "Wavevectors q are in the reciprocal axes of the conventional cell.", "The remaining notes are on the crystal's structure and ground state.", "r²SCAN can choose the wrong magnetic order, or give one to a crystal that really has none."], "caution": "The crystal's structure or ground state is in some doubt; see the notes after the results.", "structure": {"cell": {"a": 6.226, "b": 7.924, "c": 6.445, "beta": 110.22}, "sites": [["Cu", "2a", 0, 0, 0], ["Cu", "4e", 0.263, 0.2434, 0.3946], ["V", "4e", 0.2543, 0.6168, 0.1466], ["O", "4e", 0.0242, 0.7375, 0.5474], ["O", "4e", 0.2314, 0.0103, 0.8596], ["O", "4e", 0.248, 0.0045, 0.4322], ["O", "4e", 0.4938, 0.224, 0.2636]], "relaxed_in": "r²SCAN", "starting_structure": "a measured one from the Crystallography Open Database"}, "values": {"conductivity_W_per_m_K": 5.8, "conductivity_by_axis_W_per_m_K": {"a": 7.1, "b": 7.5, "c": 4.2}, "principal_conductivities_W_per_m_K": [2.2, 7.5, 7.6], "isotopically_pure_conductivity_W_per_m_K": 5.8, "conductivity_in_100_nm_grains_W_per_m_K": 3.7, "conductivity_by_axis_within_one_100_nm_grain_W_per_m_K": {"a": 4.5, "b": 4.9, "c": 2.7}, "frequency_below_which_heat_is_carried_in_100_nm_grains_cm-1": {"50%": 72, "90%": 228}, "percent_of_heat_by_the_lowest_three_branches_in_100_nm_grains": 64, "lattice_thermal_diffusivity_mm2_per_s": 2.1, "isochoric_heat_capacity_MJ_per_m3_K": 2.7, "heat_carriers": {"median_free_path_nm": 49, "median_speed_km_per_s": 3.2, "median_lifetime_ps": 14, "percent_of_heat_capacity_that_carries_half_the_heat": 0.52}, "heat_carriers_along_the_best_direction": {"median_speed_km_per_s": 2.8, "median_lifetime_ps": 16, "percent_of_heat_capacity_that_carries_half_the_heat": 0.25}, "heat_carriers_along_the_worst_direction": {"median_speed_km_per_s": 1.5, "median_lifetime_ps": 11, "percent_of_heat_capacity_that_carries_half_the_heat": 0.43}, "frequency_below_which_heat_is_carried_cm-1": {"50%": 61, "90%": 163}, "percent_of_heat_by_frequency_cm-1": {"0 to 50": 35, "50 to 100": 45, "100 to 150": 8, "150 to 200": 4, "200 to 250": 2, "250 to 300": 2, "over 300": 4}, "percent_of_heat_by_branch": {"1": 16, "2": 38, "3": 23, "4": 2, "5": 1, "6": 1, "7 to 78": 19}, "modes_that_carry_the_most_heat": [{"branch": 2, "at": "q = (0, 1/5, 0)", "equivalent_wavevectors": 2, "frequency_cm-1": 33, "speed_km_per_s": 3.9, "lifetime_ps": 80, "percent_of_heat": 5.2}, {"branch": 2, "at": "q = (1/7, 0, −1/7)", "equivalent_wavevectors": 2, "frequency_cm-1": 37, "speed_km_per_s": 3.9, "lifetime_ps": 70, "percent_of_heat": 4.1}, {"branch": 2, "at": "q = (1/7, 0, 0)", "equivalent_wavevectors": 2, "frequency_cm-1": 28, "speed_km_per_s": 3.6, "lifetime_ps": 68, "percent_of_heat": 3.3}, {"branch": 3, "at": "q = (0, 1/5, 0)", "equivalent_wavevectors": 2, "frequency_cm-1": 56, "speed_km_per_s": 6.2, "lifetime_ps": 19, "percent_of_heat": 3.2}, {"branch": 3, "at": "q = (1/7, 0, −1/7)", "equivalent_wavevectors": 2, "frequency_cm-1": 62, "speed_km_per_s": 6.7, "lifetime_ps": 18, "percent_of_heat": 3.2}, {"branch": 3, "at": "q = (1/7, 0, 0)", "equivalent_wavevectors": 2, "frequency_cm-1": 51, "speed_km_per_s": 6.6, "lifetime_ps": 18, "percent_of_heat": 3.0}, {"branch": 3, "at": "q = (0, 1/5, 1/7)", "equivalent_wavevectors": 4, "frequency_cm-1": 64, "speed_km_per_s": 5.6, "lifetime_ps": 14, "percent_of_heat": 3.0}, {"branch": 2, "at": "q = (0, 1/5, 1/7)", "equivalent_wavevectors": 4, "frequency_cm-1": 38, "speed_km_per_s": 3.4, "lifetime_ps": 35, "percent_of_heat": 2.8}], "heat_capacity_weighted_anharmonic_linewidth_percent_of_frequency": 2.0, "cubic_forces_at_classical_thermal_displacements_percent_of_harmonic": 16, "four_phonon_percent_of_heat_carrying_phonons_scattering": 11, "tunnelling_percent_of_conductivity": 8}, "ground_state": {"method": "r²SCAN", "program": "dft", "energy_above_hull_meV_per_atom": 1, "magnetic_order": "antiferromagnetic"}, "notes_on_the_results": {"notes": ["The direction of the lowest principal value lies 17° from the normal to a and b.", "The conductivity would be 13% higher without four-phonon scattering, and unchanged in the relaxation-time approximation.", "Our own correction for the longest sound waves, which phono3py's mesh samples poorly, gives 18% of the conductivity.", "Tunnelling isn't calculated again for the mean values without four-phonon scattering, with one isotope of each element and in grains, but is held at 0.48 W/(m K).", "By the fitted force constants, the lowest optical mode at Γ is 95 cm⁻¹, with 89% of its kinetic energy on Cu (89% on Cu2); and the lowest mode of the waves that double the cell, at q = (0, 1/2, 0), is 59 cm⁻¹, with 51% of its kinetic energy on Cu (36% on Cu2 and 15% on Cu1), 28% on O and 21% on V.", "A separate calculation of its harmonic spectrum, by frozen waves, found no imaginary mode at its own wavevectors.", "The remaining notes are on the crystal's structure and ground state.", "Without a U, the gap in r²SCAN of a compound with moments on an open d shell can be several times too narrow."]}, "run_times": {"this_property": ["Drawing of randomly displaced supercells: 4 s on 4 vCPUs (AMD EPYC).", "r²SCAN single point, 74 runs (spin-polarised): from 28 s (78 atoms, 6 k-points) to 4.3 min (130 atoms, 18 k-points) on 16 vCPUs, summing to 1.7 h.", "PBEsol+U single point, 3 runs (26 atoms, spin-polarised): from 7 s (45 k-points) to 35 s (144 k-points) on 16 vCPUs (AMD EPYC), summing to 57 s.", "PBEsol+U search for the lowest filling of the orbitals (26 atoms, 8 k-points, spin-polarised, light settings): 40 s on 4 vCPUs (AMD EPYC).", "PBEsol+U relaxation (26 atoms, 45 k-points, spin-polarised, 6 steps): 20 s on 16 vCPUs (AMD EPYC).", "PBEsol+U single point with band energies, 3 runs (26 atoms, 144 k-points, spin-polarised): from 23 s (bands at 30 k-points) to 55 s (bands at 132 k-points) on 16 vCPUs (AMD EPYC), summing to 2.1 min.", "PBEsol+U DFPT permittivity and Born charges with their ground state (26 atoms, 48 k-points, 192-point k-mesh for the field's response in a reduced basis, spin-polarised): 9.0 min on 32 vCPUs (AMD EPYC).", "phono3py and FourPhonon, phonon Boltzmann transport with three-phonon scattering and randomly sampled four-phonon processes, after a fit of force constants to given forces (26 atoms, 245 three-phonon q-points): 9.0 min on 16 vCPUs (AMD EPYC).", "Together these used 35 vCPU-hours."]}}